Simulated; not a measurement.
{"formula": "NiAsS", "space_group": "P2_13", "property": "magnetic ground state among collinear orders", "method": {"name": "r²SCAN", "program": "dft", "known_error": "On metals of V to Ni other than oxides and halides in our tests, it told rightly whether a magnet has a net moment or is an antiferromagnet in 82 of 96, made strong magnets' net moments 14% too large on average, and gave moments to 13 of 22 that have no magnetic order."}, "notes": ["The moments are spins alone, and a site's is that within a sphere whose radius is about 0.4 of its atom's shortest bond.", "Moments that are too large can reverse the polarisation's sign, as they do in iron.", "In our tests r²SCAN made most magnetic metals' net moments too large, a few by over half. A weak moment can be several times too large, and even a large one may not be real."], "caution": "Some of these results are doubtful; see the notes after them.", "values": {"magnetic_order": "ferromagnetic", "kind_of_order_is_decided_in_this_method": false, "net_moment_μB_per_formula_unit": 0.18, "magnetisation_T": 0.046, "site_moments_μB": {"Ni": 0.17}, "spin_polarisation_at_fermi_level_percent": -40, "list_of_orders": [{"order": "parallel spins (0.2 μB on only 3/4 of the Ni)", "energy_meV_per_magnetic_atom": 0.0}, {"order": "parallel spins", "energy_meV_per_magnetic_atom": 0}, {"order": "no moments", "energy_meV_per_magnetic_atom": 0.7}, {"order": "spins opposed in 1/3 of the Ni–Ni pairs at 3.97 Å", "energy_meV_per_magnetic_atom": 2.3}]}, "structure": {"cell": {"a": 5.676}, "sites": [["Ni", "4a", 0.2552, 0.2552, 0.2552], ["As", "4a", 0.6311, 0.6311, 0.6311], ["S", "4a", 0.8649, 0.8649, 0.8649]], "relaxed_in": "r²SCAN", "starting_structure": "a measured one from the Crystallography Open Database"}, "ground_state": {"method": "r²SCAN", "program": "dft", "energy_above_hull_meV_per_atom": 0}, "notes_on_the_results": {"notes": ["By their coarse meshes of k-points, the list's energies can be several meV off.", "The polarisation is averaged over about 0.1 eV, and is negative since it favours the minority spin.", "The magnetic order is undecided, since the lowest states are too close to rank with confidence. The values are for one of them. DFT often gives a metal weak moments that the real one lacks, so this one's may not be real.", "This is the lowest state found from eight collinear starts. The list's distances and energies, per Ni, are from rougher runs with fewer k-points, on the structure relaxed from parallel spins. With the full k-points, and relaxed only where that promised a gain, the best other state (spins opposed in all of the pairs at 3.97 Å) lies 0.9 meV per Ni higher. The list leaves out further states, from +5.0 up."]}}